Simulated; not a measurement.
{"formula": "MgAu2F8", "space_group": "P2_1/c", "property": "band gap", "method": {"name": "HSE06, without phonons or spin–orbit coupling, but for the values that name the coupling", "program": "dft", "known_error": "In our one test on a compound with trivalent Cu, Ag or Au, the mixed-valent AgO, HSE06's gap was a few tenths of an eV narrower than the measured one, though it often overstates other metals' gaps between d levels."}, "notes": ["If this gap lies between the filled and the empty d levels of Au, excitations within that shell can absorb light far below it.", "HSE06's band edges were sought on its k-mesh, at points where the ground state's bands lie at or near their edges, and where its own levels pointed to a narrower gap. So a place that symmetry doesn't fix is usually taken from those bands, and is only rough.", "The change that spin–orbit coupling makes to the gap is from HSE06 made self-consistent with it.", "Coordinates of k are in the reciprocal axes of the conventional cell."], "caution": "The crystal's structure or ground state is in some doubt; see the notes after the results.", "values": {"band_gap_eV": 4.18, "gap_type": "indirect, but nearly direct", "valence_top_at": "near k = (0.23, 0.5, −0.42)", "conduction_bottom_at": "zone-boundary point k = (0.5, 0, 0)", "least_direct_gap_eV": 4.2, "least_direct_gap_at": "zone-boundary point k = (0.5, 0.5, 0)", "band_gap_with_spin_orbit_eV": 4.07, "gap_type_with_spin_orbit": "indirect", "least_direct_gap_with_spin_orbit_eV": 4.1}, "structure": {"cell": {"a": 5.494, "b": 5.543, "c": 10.694, "beta": 109.55}, "sites": [["Mg", "2a", 0, 0, 0], ["Au", "4e", 0.3715, 0.206, 0.3363], ["F", "4e", 0.0739, 0.0986, 0.19], ["F", "4e", 0.1671, 0.2109, 0.4553], ["F", "4e", 0.3251, 0.6866, 0.521], ["F", "4e", 0.4287, 0.6974, 0.2788]], "relaxed_in": "r²SCAN", "starting_structure": "a measured one from the Crystallography Open Database"}, "ground_state": {"method": "r²SCAN", "program": "dft", "energy_above_hull_meV_per_atom": 0, "band_gap_eV": 2.57, "band_gap_with_spin_orbit_eV": 2.43, "magnetic_order": "none"}, "notes_on_the_results": {"notes": ["In hindsight, the test on AgO probably shows no error of HSE06's.", "The remaining notes are on the crystal's structure and ground state.", "Learned potentials relaxed some other structures of this formula and put them higher, and DFT didn't calculate them, so one may still be lower."]}, "run_times": {"this_property": ["HSE06 single point with band energies, 2 runs (22 atoms, bands at 4 k-points): 20 s (12 k-points) and 41 s (36 k-points) on 16 vCPUs (AMD EPYC).", "HSE06+SOC single point with band energies (22 atoms, 12 k-points, bands at 4 k-points): 91 s on 32 vCPUs (AMD EPYC).", "Together these used 65 vCPU-minutes."]}}